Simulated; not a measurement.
{"formula": "Sr2Ni(SeO3)3", "space_group": "P-1", "property": "surface energy and band edges", "of": {"face": "(0 1 0)", "termination": "O, with SrSe at 0.21 Å beneath it as cut"}, "method": {"name": "r²SCAN+U (U = 2.4 eV on Ni) on a slab, with HSE06 for the band edges that are marked so", "program": "dft", "known_error": "Magnets with a gap are untested, and on ten faces of other crystals ionisation energies were on average 0.8 eV too low in r²SCAN and 0.4 eV off in HSE06, and up to 1.7 and 1.1 too low. No slab in those tests had a U."}, "notes": ["The slab was started in the crystal's magnetic order, and no other was tried at the face.", "The moments are sizes, for each element's outermost atoms, however deep those lie. Each is within a sphere whose radius is about 0.4 of its atom's shortest bond, so a change in that bond at the face changes the value by that alone.", "The cut breaks 9.8 Sr–O (2.57 to 2.83 Å) bonds per nm², for the two new faces together.", "With a U, the d or f electrons at a face may have several states, and no other was sought.", "The slab is bare and stoichiometric. A learned potential (PET-OMat) chose its cut and starting positions, from which r²SCAN+U relaxed it, with its middle held. A reconstruction may have been missed.", "The remaining notes are on the crystal's structure and ground state.", "In our tests on oxides of divalent Mn or Ni, the gap in r²SCAN with a U was mostly too narrow, by up to 1.8 eV.", "r²SCAN+U can choose the wrong magnetic order, or give one to a crystal that really has none."], "structure": {"cell": {"a": 7.305, "b": 7.622, "c": 8.732, "alpha": 103.06, "beta": 105.59, "gamma": 95.25}, "sites": [["Sr", "2i", 0.1264, 0.4826, 0.3049], ["Sr", "2i", 0.2556, 0.9148, 0.1107], ["Ni", "2i", 0.4046, 0.6648, 0.7468], ["Se", "2i", 0.1375, 0.9165, 0.7043], ["Se", "2i", 0.2666, 0.3625, 0.9117], ["Se", "2i", 0.4042, 0.2128, 0.5448], ["O", "2i", 0.0091, 0.1239, 0.1815], ["O", "2i", 0.026, 0.2949, 0.854], ["O", "2i", 0.135, 0.6979, 0.5973], ["O", "2i", 0.2697, 0.589, 0.9097], ["O", "2i", 0.328, 0.3612, 0.1139], ["O", "2i", 0.3352, 0.4229, 0.5731], ["O", "2i", 0.3573, 0.9443, 0.849], ["O", "2i", 0.3709, 0.7503, 0.3266], ["O", "2i", 0.4372, 0.187, 0.3566]], "relaxed_in": "r²SCAN+U (U = 2.4 eV on Ni)", "starting_structure": "a calculated one from the Materials Project", "slab": {"atoms": 180, "thickness_A": 22.0, "surface_cell": {"a": 9.76, "b": 12.8, "gamma": 100.6}}}, "values": {"surface_energy_J_per_m2": 0.43, "ionisation_energy_eV": 5.37, "electron_affinity_eV": 1.76, "ionisation_energy_hse06_eV": 5.96, "electron_affinity_hse06_eV": 1.3, "gap_at_face_eV": 3.61, "tensile_surface_stress_averaged_over_directions_N_per_m": -0.4, "outer_atoms_move_out_from_slab_middle_A": {"O": -0.1}, "moment_within_spheres_of_topmost_atoms_μB": {"Ni": 1.7}, "their_moment_within_spheres_in_the_crystal_μB": {"Ni": 1.7}}, "ground_state": {"method": "r²SCAN+U", "program": "dft", "energy_above_hull_meV_per_atom": 0, "magnetic_order": "antiferromagnetic"}, "run_times": {"this_property": ["The learned potential PET-OMat, first guess at the structure, which DFT may not use (60 atoms): 15 s on 4 vCPUs (AMD EPYC).", "The learned potential PET-OMat, screening and relaxations of candidate slabs, 6 runs: from 17 s (at most 96 atoms) to 23 min (at most 200 atoms, 12 faces) on 16 vCPUs (AMD EPYC), summing to 38 min.", "r²SCAN+U relaxation in a fixed cell, 6 runs (spin-polarised, cell with vacuum): from 3.1 min (120 atoms, 4 k-points, 5 steps) to 9.6 min (180 atoms, 4 k-points, 8 steps) on 16 vCPUs (AMD EPYC), summing to 37 min.", "r²SCAN+U single point, 12 runs (spin-polarised): from 29 s (60 atoms, 18 k-points) to 5.1 min (180 atoms, 4 k-points, cell with vacuum) on 16 vCPUs (AMD EPYC), summing to 28 min.", "r²SCAN+U single point with band energies, 5 runs (spin-polarised): from 21 s (60 atoms, 8 k-points, bands at 1 k-point) to 16 min (180 atoms, 6 k-points, bands at 17 k-points, cell with vacuum) on 16 vCPUs (AMD EPYC), summing to 39 min.", "HSE06 single point with band energies (60 atoms, 6 k-points, bands at 3 k-points, spin-polarised): 82 s on 32 vCPUs (AMD EPYC).", "HSE06 single point, 3 runs (120 atoms, 2 k-points, spin-polarised, cell with vacuum): 9.2 to 12 min each on 16 vCPUs (AMD EPYC), summing to 31 min.", "Together these used 47 vCPU-hours.", "These runs were for 3 cuts of its faces together."]}}